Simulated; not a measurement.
{"formula": "Mn2Al3", "space_group": "I4/mmm", "property": "optical response and colour of a metal", "method": {"name": "r²SCAN", "program": "dft", "known_error": "In our tests on 21 metals, its reflectance near 633 nm missed the measured one by 4 percentage points in the median, but by 19 to 28 in copper, TiN and AuAl₂, and in an earlier test by 38 in VN."}, "notes": ["The spectrum is that of independent particles, without local fields or spin–orbit coupling. The free electrons' damping isn't calculated, but taken as 0.1 eV. The transitions between bands are smeared by 0.1 eV, and their lifetimes, which would smooth peaks and dips, are left out.", "A reflectance is a flat surface's at normal incidence, and the colour is that of its mirror reflection in daylight. They and ε are means over polarisations. The film is free-standing and has that mean ε, and the sunlight is AM1.5G. The sphere is far smaller than the wavelength, and a value for a range is a mean over photon energy.", "These are the figures of the magnetic order that is given, and can change much with that order. The plasma energy and colour can be far off if the moments are false.", "The lowest plasmon is taken as the first energy at which ε₁ rises through zero with an ε₂ under 2, or under 5 if that zero is sharp. The strongest peak of energy loss can lie far higher. Over 8 eV ε₁ often grazes zero, so the plasmon can be many eV wide, and another zero could have counted. Its energy hasn't been tested against measurement.", "The remaining notes are on the crystal's structure and ground state.", "r²SCAN can give a metal moments that are too large, or that the real one lacks, and can choose the wrong order.", "r²SCAN's large moments on Mn made several metals' volumes over 5% too large in our tests."], "caution": "The crystal's structure or ground state is in some doubt; see the notes after the results.", "structure": {"cell": {"a": 2.774, "c": 18.455}, "sites": [["Mn", "4e", 0, 0, 0.4026], ["Al", "2a", 0, 0, 0], ["Al", "4e", 0, 0, 0.1927]], "relaxed_in": "r²SCAN", "starting_structure": "a calculated one from the Alexandria database"}, "values": {"unscreened_plasma_energy_of_free_electrons_eV": 3.95, "least_unscreened_plasma_energy_over_polarisations_eV": 2.55, "polarisation_of_plasmon_and_onset": "across c", "lowest_plasmon_eV": 17.29, "interband_onset_eV": null, "reflectance_percent": {"450 nm": 57, "550 nm": 58, "633 nm": 59, "650 nm": 60}, "permittivity_at_633_nm": {"ε1": -3.3, "ε2": 26}, "interband_ε2": {"0.5 eV": 80, "0.75 eV": 48, "1 eV": 39, "1.25 eV": 36, "1.5 eV": 36, "2 eV": 25, "3 eV": 16, "5 eV": 11}, "plasmonic_quality_−ε1/ε2_at_633_nm": 0.13, "colour_CIELAB": {"L*": 81, "a*": 0, "b*": 1, "C*": 1}, "sunlight_absorbed_by_an_opaque_piece_percent": 38, "daylight_through_a_10_nm_film_percent": 18, "width_of_hyperbolic_range_eV": 0.0, "absorption_of_a_small_sphere_in_water_um2_per_um3": {"400 to 700 nm": 13, "700 to 1350 nm": 4.0}, "mean_interband_ε2_from_800_to_2500_nm": 45}, "ground_state": {"method": "r²SCAN", "program": "dft", "energy_above_hull_meV_per_atom": 35, "magnetic_order": "antiferromagnetic"}, "notes_on_the_results": {"notes": ["The free electrons' plasma energy is 3.95 eV (4.5 across c and 2.6 along c). The plasmon is given for light polarised across c, where the crystal conducts best. That polarisation's ε₁ first rises through zero at 1.01 eV, but with an ε₂ of 35 that is too damped to count as a plasmon. The lowest zero that is sharp, or has little loss, is the plasmon at 17.29 eV.", "For light polarised across c, the ε₂ of the transitions between bands is already over 1 at 0.3 eV, the lowest energy that is looked at, so no onset is given. A clear window, in which it stays under 1 just above the plasmon, is looked for only where the plasmon lies under 5 eV.", "At 633 nm, depending on the polarisation, it reflects 57% across c and 65% along c, a contrast of 8 points.", "The absorption of a small sphere of it in water has no strong, clear peak between 0.5 and 5 eV, but rises to 49 μm² per μm³ by 5 eV. The sphere's plasmon needs ε₁ near −3.5 and a small ε₂.", "From 1.36 eV to 1.63 eV, ε₁ is negative for one polarisation and positive for another, and that is the widest of several such stretches. But to count as hyperbolic it has to be larger in size than ε₂ in both, and no such range is 0.05 eV wide. Within that stretch it comes nearest at 1.55 eV, where ε is −2.4 + 33i across c and 2.8 + 42i along c.", "The remaining notes are on the crystal's structure and ground state.", "The crystal's relaxation moved far from the starting structure."]}, "run_times": {"this_property": ["r²SCAN single point with independent-particle optics (10 atoms, 676 k-points, 338-point k-mesh for the optics, 105 bands, k·p interpolation between the k-points, spin-polarised): 48 s on 16 vCPUs (AMD EPYC)."]}}